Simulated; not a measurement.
{"kind": "the pinning of a ferroelectric domain wall by a point defect", "material": "AlN", "phase": "wurtzite (P6₃mc), whose non-polar parent has flat hexagonal layers. That phase is assumed, and needn't be the stable one, nor switch in practice", "condition": "on its own relaxed lattice", "wall": "180° wall on (21-30), an IDB* with a kink every 2½ cells, whose step moves those kinks", "defect": "Sc in place of Al paired with Sc in place of Al, neutral", "site": "at (0.333, 0.667, 0) and (−0.333, 0.333, −0.5) of the non-polar parent's cell", "method": "Plane-wave PAW DFT at 0 K, with no applied field and no zero-point energy, in our DFT code, whose builds are named with the runs below. The main method is r²SCAN+rVV10, on whose forces the structures were relaxed. The periodic cell has 216 sites and two walls, and is 27 Å long. Its vectors are held at the clean cell's, midway through a step. The defect repeats every 8.2 Å along the wall, one to 82 Å², and every energy is for that area. One wall was put at 8 places, 1.0 Å apart. At each, the defect began on its own site, wherever the switching had carried that, and its diffusion wasn't searched. Deep in a domain the defect lies 8.6 Å or more from either wall. Each time DFT relaxed it, the learned potential PET-MAD then relaxed 11 shaken copies, and DFT tried the lowest other forms that it found, and those from the wall's other places, if any. A wall's stated distance leaves out any slide or lean of under a fifth of a step. At its lowest place, the host's moves and any empty site count from a clean cell whose wall lies only about there, which can shift them by 0.1 Å or more. A climbing elastic band joins each place to the next. It began on the clean wall's path, and on another too where PET-MAD found a lower one from other orders of the moving rows. The values in r²SCAN, PBEsol, LDA and HSE06 are single points on the main method's structures, stretched to each one's own lattice, which tend to agree better than separate relaxations would. Our DFT code's energies are on a shifted 2×2×1 k-mesh, at a cutoff of 540 eV (510 in HSE06). Its search for lower electronic states was on for each of those points, which were closed shells, without spin.", "numerical_checks": "For 55 cases in AlN, GaN and ZnO, a cell of 1.5 or 2 times the area, with longer columns, changed 54 bindings by 0.012 eV on average (7% of their mean size, and 0.15 eV at most, though some under 0.04 eV rose by half or more), and one by 0.22 eV, or 46% (GaN's N vacancy with a charge of +3, which took another form in the wider cell). But the barrier through the defect, less the clean wall's, fell in 46 of the 47 that have one, on average by about 100% of its mean size, and in nine enough to change its sign. For three defects in PbTiO₃, at 2.25 times the area, those two changes were 27% and 87%. For six at HfO₂'s Pbca wall, at twice the area, they were 7% and 104%, and for a charged vacancy the second changed sign. At another of HfO₂'s (010) walls three bindings fell by 8 to 38%, most for a charged vacancy that had held the wall partway through a step. So barriers, and such bindings, hold only for the cell that is named. Other walls of fluorites, and the niobates, hadn't been compared so. In 16 cases VASP's bindings on the same structures differed by 4% on average. Three times as many shaken copies changed none of 15 defects in AlN, HfO₂ and PbTiO₃ by over 1 meV, but shakes can miss a lower form altogether. Only fluorites can have had such starts, and the method says if they did. ", "series": ["The 180° wall on (21-30), an IDB* with a kink every 2½ cells, whose step moves those kinks, in AlN, on its own relaxed lattice, with a defect at (0.333, 0.667, 0) and (−0.333, 0.333, −0.5) of the non-polar parent's cell, in a supercell of 216 sites, changing the defect"], "lab_check": "No measured barrier or binding energy was found, nor any directly measured wall energy, so those are unchecked. The main method met five of six marks on walls' structure and gap, which were set beforehand. At GaN's (10-10) wall one domain's Ga layers lie 7.5 pm along c from the other's N layers, against a measured 8 ± 1 (7% less), and the wall expands by 4.7 pm, against 0 ± 4, which is the miss (1.7% of the planes' spacing; Labat et al., doi:10.1021/acsnano.5b03857). That plane is lower than (11-20), as is seen. The gap there is unchanged within 0.4%, where luminescence suggests a fall of 0.55% (arXiv:1607.04036). That met its mark only barely, so small changes of a gap shouldn't be trusted. In GaN with 31% Sc, the steps between facing columns are 2% larger for the metals, and 15% smaller for N, than those imaged in a film that its authors modelled at that share (arXiv:2312.08645).", "frame": "The wall lies in the xy plane, with the domain A above it and B below, and a step moves it upwards, so that B grows. From the non-polar parent, A's cations are shifted against its anions towards +x, and B's towards −x, and at a 90° wall both towards +z as well. A row is a line of atoms along x.", "meanings": "The binding energy is how far the lowest of the wall's places lies below the defect deep in the domain that it prefers. It's about zero or negative for a defect that repels the wall. The highest climb is the largest rise from any place to a later one as the wall passes, where steps beyond those calculated are taken to have the clean barrier.", "binding_energy_eV": {"r²SCAN+rVV10": 0.125, "r²SCAN": 0.118, "PBEsol": 0.136, "LDA": 0.142, "HSE06": 0.134}, "energy_deep_in_B_less_that_deep_in_A_eV": {"r²SCAN+rVV10": 0.0, "r²SCAN": 0.0, "PBEsol": 0.0, "LDA": 0.001, "HSE06": 0.0}, "clean_wall's_barrier_eV": {"r²SCAN+rVV10": 1.025, "r²SCAN": 1.027, "PBEsol": 0.94, "LDA": 0.976, "HSE06": 1.011}, "highest_climb_to_pass_the_defect_upwards_and_downwards_eV": {"r²SCAN+rVV10": [1.223, 1.223], "r²SCAN": [1.216, 1.216], "PBEsol": [1.139, 1.139], "LDA": [1.183, 1.183], "HSE06": [1.215, 1.215]}, "agreement": "The methods agree on the sign of the defect's binding energy to the wall, and span 17% of the largest value. The methods agree on the sign of the highest climb to pass the defect, in the harder direction, less the clean wall's barrier, and span 9% of the largest value.", "as_the_wall_passes": {"states": ["defect deep in A", "wall 3.6 Å below the pair's middle", "top of band 1", "wall 2.5 Å below the pair's middle", "top of band 2", "wall 1.5 Å below the pair's middle", "top of band 3", "wall 0.5 Å below the pair's middle", "top of band 4", "wall 0.5 Å above the pair's middle", "top of band 5", "wall 1.5 Å above the pair's middle", "top of band 6", "wall 2.5 Å above the pair's middle", "top of band 7", "wall 3.6 Å above the pair's middle", "defect deep in B"], "energies_eV": {"r²SCAN+rVV10": [0.0, 0.043, 1.098, 0.033, 0.985, -0.125, 0.67, -0.11, 0.867, -0.11, 0.67, -0.125, 1.04, 0.033, 1.098, 0.044, 0.0], "r²SCAN": [0.0, 0.042, 1.098, 0.033, 0.993, -0.118, 0.684, -0.098, 0.882, -0.098, 0.684, -0.118, 1.042, 0.033, 1.098, 0.042, 0.0], "PBEsol": [0.0, 0.034, 1.003, 0.022, 0.885, -0.136, 0.592, -0.132, 0.771, -0.131, 0.592, -0.136, 0.941, 0.023, 1.003, 0.034, 0.0], "LDA": [0.0, 0.036, 1.041, 0.024, 0.915, -0.141, 0.611, -0.142, 0.794, -0.142, 0.61, -0.141, 0.981, 0.025, 1.041, 0.037, 0.001], "HSE06": [0.0, 0.038, 1.081, 0.028, 0.965, -0.134, 0.649, -0.116, 0.852, -0.115, 0.649, -0.133, 1.015, 0.028, 1.081, 0.038, 0.0]}}, "in_r²SCAN+rVV10": {"clean_wall_energy_mJ_per_m2": 292, "single_domain": {"lattice_Å": {"a": 3.104, "c": 4.973}, "change_of_polarisation_as_the_wall_passes_by_Berry_phases_µC_per_cm2": 269.7}, "deep_in_A": {"Sc in place of Al": {"distances_to_the_nearest_counter_ions_Å": [2.03, 2.04, 2.04, 2.08, 3.05], "Bader_charge": 1.88}, "the second Sc in place of Al": {"distances_to_the_nearest_counter_ions_Å": [2.03, 2.03, 2.05, 2.06, 2.84], "Bader_charge": 1.88}, "from_the_first_part_to_the_second_Å": [-2.58, -0.59, -1.75], "furthest_move_of_a_host_atom": "N, by 0.21 Å"}, "deep_in_B": {"Sc in place of Al": {"distances_to_the_nearest_counter_ions_Å": [2.03, 2.03, 2.06, 2.06, 2.84], "Bader_charge": 1.88}, "the second Sc in place of Al": {"distances_to_the_nearest_counter_ions_Å": [2.03, 2.04, 2.04, 2.08, 3.05], "Bader_charge": 1.88}, "from_the_first_part_to_the_second_Å": [-2.58, -0.59, -1.75], "furthest_move_of_a_host_atom": "N, by 0.21 Å"}, "at_the_lowest_of_the_wall's_places": {"Sc in place of Al": {"distances_to_the_nearest_counter_ions_Å": [2.02, 2.04, 2.05, 2.08, 3.03], "Bader_charge": 1.88}, "the second Sc in place of Al": {"distances_to_the_nearest_counter_ions_Å": [2.01, 2.04, 2.05, 2.11, 2.69], "Bader_charge": 1.89}, "from_the_first_part_to_the_second_Å": [-2.67, -0.59, -1.72], "furthest_move_of_a_host_atom": "N, by 0.22 Å"}}, "from_the_last_filled_level_to_the_first_empty_one_on_the_k-mesh_deep_in_A_deep_in_B_and_at_the_lowest_place_eV": {"r²SCAN+rVV10": [4.91, 4.92, 4.91], "HSE06": [5.87, 5.87, 5.89], "with_the_walls_and_no_defect": {"r²SCAN+rVV10": 5.59, "HSE06": 6.35}}, "structure_in_r²SCAN+rVV10": {"about": "The atoms within 3.9 Å of the first-named part of the defect at the lowest of the wall's places, in Å from it.", "atoms": ["Sc 0.000 0.000 0.000", "N -0.565 -0.624 -1.835", "N -0.583 1.913 0.402", "N -0.581 -1.263 1.505", "N 2.084 -0.008 0.013", "N -3.026 0.047 0.201", "Al -2.456 1.809 0.421", "Al -2.457 -1.201 1.465", "Al 0.047 -2.334 -2.044", "Al 2.562 1.775 0.364", "Al 0.038 2.983 -0.978", "Al 0.045 -2.960 1.072", "Al 2.556 -1.189 1.401", "Al 2.605 -0.619 -1.670", "Al 0.052 2.366 2.097", "Al 0.048 -0.605 3.128", "Sc -2.667 -0.591 -1.719", "Al -0.660 0.648 -3.178", "N -0.532 -3.477 -0.667", "N -0.051 2.358 -2.761", "N 1.958 2.935 -0.976", "N -0.539 1.165 3.428", "N 1.991 -2.342 -2.013", "N 1.943 -2.939 1.044", "N 1.950 2.341 2.064", "N 1.947 -0.592 3.085"]}, "run_times": ["r²SCAN+rVV10 relaxation of the unit cell in our DFT code, with starts or steps proposed by the learned potential PET-MAD, and its Berry phases (4 atoms): 26 s on 8 vCPUs (AMD EPYC).", "r²SCAN+rVV10 relaxations and elastic bands of a clean wall in our DFT code, with starts or steps proposed by the learned potential PET-MAD (108 atoms): 710 s on 8 vCPUs (AMD EPYC).", "r²SCAN+rVV10 single points in our DFT code, with a search for lower electronic states, 3 runs (108 to 216 atoms): 142 to 2,168 s each on 8 vCPUs (AMD EPYC).", "r²SCAN+rVV10 relaxations and elastic bands of the clean wall in the defect's cell, in our DFT code, with starts or steps proposed by the learned potential PET-MAD (216 atoms): 2,170 s on 16 vCPUs (AMD EPYC).", "r²SCAN+rVV10 relaxations of the defect with the wall at one place, in our DFT code, with starts or steps proposed by the learned potential PET-MAD, 10 runs (216 atoms): 135 to 218 s each on 8 vCPUs (AMD EPYC).", "r²SCAN+rVV10 relaxations in our DFT code, where the defect's forms at the wall's places differed, from each other's (216 atoms): 64 s on 8 vCPUs (AMD EPYC).", "r²SCAN+rVV10 elastic bands of one step of the wall, in our DFT code, with starts or steps proposed by the learned potential PET-MAD, 7 runs (216 atoms): 770 to 1,553 s each on 8 vCPUs (AMD EPYC).", "r²SCAN relaxation of the unit cell in our DFT code, with starts or steps proposed by the learned potential PET-MAD, and its Berry phases (4 atoms): 22 s on 8 vCPUs (AMD EPYC).", "r²SCAN single points in our DFT code, with a search for lower electronic states, 2 runs (216 atoms): 356 to 1,850 s each on 8 vCPUs (AMD EPYC).", "PBEsol relaxation of the unit cell in our DFT code, with starts or steps proposed by the learned potential PET-MAD, and its Berry phases (4 atoms): 20 s on 8 vCPUs (AMD EPYC).", "PBEsol single points in our DFT code, with a search for lower electronic states, 2 runs (216 atoms): 223 to 468 s each on 8 vCPUs (AMD EPYC).", "LDA relaxation of the unit cell in our DFT code, with starts or steps proposed by the learned potential PET-MAD, and its Berry phases (4 atoms): 17 s on 8 vCPUs (AMD EPYC).", "LDA single points in our DFT code, with a search for lower electronic states, 2 runs (216 atoms): 212 to 428 s each on 8 vCPUs (AMD EPYC).", "HSE06 relaxation of the unit cell in our DFT code, with starts or steps proposed by the learned potential PET-MAD (4 atoms): 19 s on 8 vCPUs (AMD EPYC).", "HSE06 single points in our DFT code, with a search for lower electronic states, 2 runs (216 atoms): 95 to 182 s each on one H200."]}